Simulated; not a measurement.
{"formula": "LiCa2Pt4Si3", "space_group": "P-4m2", "property": "electric field gradients and quadrupole couplings", "method": {"name": "r²SCAN", "program": "our DFT code", "known_error": "In our tests on 74 crystals, 83 quadrupole couplings of various elements lay typically 10% from the measured ones, and within 25% four times in five, though small ones can be far off."}, "notes": ["The gradients are for atoms at rest. Vzz is the tensor's principal value of largest size. A coupling is the size of eQVzz/h, for the isotope's tabulated quadrupole moment Q (Stone, IAEA, INDC(NDS)-0833, 2021). A site's number counts its element's sites in the structure's order. The gradients are calculated with harder PAW data than usual, which can change the gradients at elements other than Pt by about a tenth.", "Spin–orbit coupling is left out, which can move the gradients at and beside Pt. In our tests it moved some heavy elements' by next to nothing, and Bi's in Bi₂Se₃ by over half."], "caution": "Some of these results are doubtful; see the notes after them.", "values": {"sites": {"Li": {"Vzz_1e21_V_per_m2": 0.08, "asymmetry": 0.0, "isotope": "7Li", "quadrupole_coupling_size_MHz": 0.082, "highest_NQR_line_MHz": 0.041}, "Ca": {"Vzz_1e21_V_per_m2": -1.07, "asymmetry": 0.95, "isotope": "43Ca", "quadrupole_coupling_size_MHz": 1.06, "highest_NQR_line_MHz": 0.205}, "Si1": {"Vzz_1e21_V_per_m2": -0.1, "asymmetry": 0.0}, "Si2": {"Vzz_1e21_V_per_m2": -1.84, "asymmetry": 0.1}}}, "structure": {"cell": {"a": 4.157, "c": 10.022}, "sites": [["Li", "1a", 0, 0, 0], ["Ca", "2g", 0, 0.5, 0.2443], ["Pt", "1c", 0.5, 0.5, 0.5], ["Pt", "1d", 0, 0, 0.5], ["Pt", "2g", 0, 0.5, 0.8666], ["Si", "1b", 0.5, 0.5, 0], ["Si", "2g", 0, 0.5, 0.6311]], "relaxed_in": "r²SCAN", "starting_structure": "a calculated one from the Alexandria database"}, "ground_state": {"method": "r²SCAN", "program": "our DFT code", "energy_above_hull_meV_per_atom": 0, "magnetic_order": "none"}, "notes_on_the_results": {"notes": ["At Pt2, a coarser mesh of k-points changes the gradient by 10%.", "By Löwdin's projections, Pt1's d orbitals hold 9.00 electrons, and dxy + dx²−y² − (dxz + dyz)/2 − dz² is −0.08, with z along the axis of Vzz; Pt2's d orbitals hold 9.00 electrons, and dxy + dx²−y² − (dxz + dyz)/2 − dz² is −0.05, with z along the axis of Vzz; Pt3's d orbitals hold 9.13 electrons, and dxy + dx²−y² − (dxz + dyz)/2 − dz² is −0.19, with z along the axis of Vzz. These counts move charge from anions to cations, so they compare only between sites with like neighbours, and to about 0.03 electron. A positive imbalance makes Vzz more positive, but uneven p orbitals, which aren't counted, often outweigh it.", "The gradient at Pt1, Pt2 and Pt3 is what is left of large parts that cancel. In our repeats of gradients over 0.3 × 10²¹ V/m² that passed our other checks, our DFT code's and VASP's sizes differed by over a quarter at 3 of 36 sites of Pd and 12 of 55 of Pt.", "At Li, Ca, Si1 and Si2, a coarser mesh of k-points may change the gradient by up to a quarter, or by 0.04 × 10²¹ V/m² where it is small.", "Where the asymmetry is near 1, Vzz's sign and axis say little."]}, "run_times": {"this_property": ["Our DFT code, r²SCAN single point with electric field gradients, 2 runs (10 atoms, 800 eV cutoff): 43 s (1,152 k-points) and 63 s (2,312 k-points) on 16 vCPUs (Intel Xeon).", "Our DFT code, r²SCAN single point (10 atoms, 486 k-points): 41 s on 4 vCPUs (Intel Xeon).", "Together these used 31 vCPU-minutes."]}}